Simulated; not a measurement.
{"formula": "LaZn3Ti4O12", "space_group": "Im-3", "property": "optical response and colour of a metal", "method": {"name": "r²SCAN+U (U = 1.4 eV on Ti)", "program": "dft", "known_error": "In our tests on 21 metals, its reflectance near 633 nm missed the measured one by 4 percentage points in the median, but by 19 to 28 in copper, TiN and AuAl₂, and in an earlier test by 38 in VN."}, "notes": ["The spectrum is that of independent particles, without local fields or spin–orbit coupling. The free electrons' damping isn't calculated, but taken as 0.1 eV. The transitions between bands are smeared by 0.1 eV, and their lifetimes, which would smooth peaks and dips, are left out.", "A reflectance is a flat surface's at normal incidence, and the colour is that of its mirror reflection in daylight. They and ε are means over polarisations. The film is free-standing and has that mean ε, and the sunlight is AM1.5G. The sphere is far smaller than the wavelength, and a value for a range is a mean over photon energy.", "These are the figures of the magnetic order that is given, and can change much with that order. The plasma energy and colour can be far off if the moments are false. r²SCAN+U misplaces the f levels of La, so the transitions from or to them are unreliable.", "The lowest plasmon is taken as the first energy at which ε₁ rises through zero with an ε₂ under 2, or under 5 if that zero is sharp. The strongest peak of energy loss can lie far higher.", "The remaining notes are on the crystal's structure and ground state.", "r²SCAN+U can choose the wrong magnetic order, or give one to a crystal that really has none."], "caution": "The crystal's structure or ground state is in some doubt; see the notes after the results.", "values": {"unscreened_plasma_energy_of_free_electrons_eV": 1.54, "lowest_plasmon_eV": 0.96, "interband_onset_eV": null, "width_of_clear_window_above_plasmon_eV": 0.0, "reflectance_percent": {"450 nm": 20, "550 nm": 17, "633 nm": 15, "650 nm": 15}, "permittivity_at_633_nm": {"ε1": 5.2, "ε2": 0.03}, "interband_ε2": {"0.5 eV": 1.7, "0.75 eV": 7.5, "1 eV": 0.96, "1.25 eV": 0.2, "1.5 eV": 0.02, "2 eV": 0.0, "3 eV": 0.36, "5 eV": 6.2}, "colour_CIELAB": {"L*": 48, "a*": -1, "b*": -6, "C*": 6}, "sunlight_absorbed_by_an_opaque_piece_percent": 83, "daylight_through_a_10_nm_film_percent": 93, "absorption_of_a_small_sphere_in_water_um2_per_um3": {"400 to 700 nm": 0.47, "700 to 1350 nm": 2.2}, "mean_interband_ε2_from_800_to_2500_nm": 2.4}, "structure": {"cell": {"a": 7.513}, "sites": [["La", "2a", 0, 0, 0], ["Zn", "6b", 0, 0.5, 0.5], ["Ti", "8c", 0.25, 0.25, 0.25], ["O", "24g", 0, 0.1827, 0.3005]], "relaxed_in": "r²SCAN+U (U = 1.4 eV on Ti)", "starting_structure": "a calculated one from the Open Quantum Materials Database"}, "ground_state": {"method": "r²SCAN+U", "program": "dft", "energy_above_hull_meV_per_atom": 60, "magnetic_order": "ferromagnetic"}, "notes_on_the_results": {"notes": ["The mean ε₁ first rises through zero at 0.49 eV, but with an ε₂ of 3.4 that is too damped to count as a plasmon. With such a loss a zero counts only if its width is under a fifth of its energy, and this one's width is 0.11 eV, which depends on the assumed damping. The lowest zero that is sharp, or has little loss, is the plasmon at 0.96 eV.", "Up to 8 eV, the mean ε₂ of the transitions between bands has local peaks of 8.9 at 0.7 eV, 6.2 at 5.0 eV and 5.3 at 7.0 eV. It is already over 1 at 0.3 eV, the lowest energy that is looked at, so no onset is given. But it falls under 1 higher up. Counting only energies below 5 eV, it stays there longest from 1.00 eV, and that stretch ends at 3.22 eV. It is over 1 at the plasmon, so no clear window, in which it would stay under 1, opens there.", "Between 0.5 and 5 eV, a small sphere of it in water absorbs with its most prominent peak at 0.88 eV, where its cross-section for each volume is 22 μm² per μm³ and ε is −1.5 + 2.9i. By 5 eV that cross-section has risen further, to 31. The sphere's plasmon needs ε₁ near −3.5 and a small ε₂.", "The remaining notes are on the crystal's structure and ground state.", "The Ti ions lie on a symmetry axis and, by a rough count from the net moment, may have their d level partly filled, and no run started from a Jahn–Teller distortion that alternates from ion to ion. So r²SCAN+U could have missed a gap that needs such a distortion, or an order of the orbitals or charges.", "The ground state's Fermi level lies about 0.8 eV above a gap of about 2.1 eV, with 1 electron between them for every 20 atoms.", "The crystal comes out as a metal with its U, which suits insulators: a U favours moments, and an order of charges or orbitals that would open a gap can be missed."]}, "run_times": {"this_property": ["r²SCAN+U single point with independent-particle optics (20 atoms, 8×8×8 k-mesh, 189 bands, k·p interpolation between the k-points, spin-polarised): 2.2 min on 16 vCPUs (Intel Xeon)."]}}